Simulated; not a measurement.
{"formula": "Ra2LuMoO6", "space_group": "Immm", "property": "a calculation that gave no result", "of": {"calculation": "magnetocrystalline anisotropy", "settings": {"functional": "r2SCAN", "self-consistent": false}}, "method": {"name": "magnetocrystalline anisotropy, for the crystal as relaxed in r²SCAN+U (U = 2.7 eV on Mo)", "program": "dft"}, "notes": ["The remaining notes are on the crystal's structure and ground state.", "Nearly all the compounds of Ra from which the hull is built are copies of like elements' compounds, so a missing competing phase is likelier than usual.", "The gap in r²SCAN+U may be too narrow, but a U on Mo or W can also open a gap in a crystal that is really a metal.", "r²SCAN+U can choose the wrong magnetic order, or give one to a crystal that really has none.", "A U can give moments to a compound with one d electron that really has none, as it does the metal SrVO₃, and VO₂, whose ions really pair.", "With a U, an order of the d orbitals can distort a crystal far more than it really does."], "structure": {"cell": {"a": 5.908, "b": 5.971, "c": 8.48}, "sites": [["Ra", "4i", 0, 0, 0.2508], ["Lu", "2b", 0, 0.5, 0.5], ["Mo", "2d", 0.5, 0, 0.5], ["O", "4j", 0.5, 0, 0.2609], ["O", "8n", 0.233, 0.2626, 0]], "relaxed_in": "r²SCAN+U (U = 2.7 eV on Mo)", "starting_structure": "a guess, made by putting other elements into another crystal's structure, with its cell estimated from like compounds, by learned potentials and a fit to DFT's volumes"}, "ground_state": {"method": "r²SCAN+U", "program": "dft", "energy_above_hull_meV_per_atom": 0, "magnetic_order": "antiferromagnetic"}, "notes_on_the_results": {"notes": ["The anisotropy is not settled, since r²SCAN loses the gap that the crystal has in its ground state; and since the spins' response to spin–orbit coupling could not be solved in second variation. The finest k-mesh has 147 points, with a smearing of 0.1 eV.", "The remaining notes are on the crystal's structure and ground state.", "The crystal's relaxation began in space group Fm-3m with 10 atoms in the primitive cell, and didn't keep that symmetry."]}, "run_times": {"this_calculation": ["r²SCAN single point with force-theorem magnetic anisotropy, stopped by an error (20 atoms, 63 k-points, spin-polarised): 70 s on 16 vCPUs (Intel Xeon).", "r²SCAN single point, 2 runs (20 atoms, spin-polarised): 62 s (63 k-points) and 85 s (147 k-points) on 16 vCPUs (Intel Xeon).", "pymatgen, Ewald sums of magnetic dipoles: 1 s on 4 vCPUs (AMD EPYC).", "Together these used 58 vCPU-minutes."]}}